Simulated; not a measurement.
{"formula": "Sr2Ga5Sn", "space_group": "Cmcm", "property": "plasma frequency and Fermi velocity", "method": {"name": "r²SCAN", "program": "The DFT code and BoltzTraP2 26.3.1", "known_error": "In our tests on 28 metals, its plasma frequencies missed the measured ones by 13% in the median and were mostly too high, most of all in the magnets Fe and FeSn, at 1.7 and 2.6 times the measured."}, "notes": ["BoltzTraP2 interpolated the bands from 1777 irreducible k-points. The sums over the Fermi surface are at 300 K, without spin–orbit coupling. The plasma frequency is Drude's, unscreened. All electrons are taken to have one mean free path λ, which isn't calculated. Correlations that make electrons heavier are left out."], "caution": "The crystal's structure or ground state is in some doubt; see the notes after the results.", "structure": {"cell": {"a": 4.496, "b": 18.818, "c": 9.049}, "sites": [["Sr", "4a", 0, 0, 0], ["Sr", "4c", 0, 0.2081, 0.25], ["Ga", "4c", 0, 0.4219, 0.25], ["Ga", "8f", 0, 0.1782, 0.612], ["Ga", "8f", 0, 0.3535, 0.4999], ["Sn", "4c", 0, 0.5679, 0.25]], "relaxed_in": "r²SCAN", "starting_structure": "a calculated one from the Alexandria database"}, "values": {"plasma_frequency_eV": 2.98, "rms_fermi_velocity_1e5_m_per_s": 5.17, "resistivity_times_mean_free_path_1e-16_ohm_m2": 31.5, "lowest_plasma_frequency_eV": 2.54, "highest_plasma_frequency_eV": 3.7, "resistivity_times_mean_free_path_along_best_axis_1e-16_ohm_m2": 22.0, "resistivity_times_mean_free_path_along_worst_axis_1e-16_ohm_m2": 40.3}, "ground_state": {"method": "r²SCAN", "program": "dft", "energy_above_hull_meV_per_atom": 62, "magnetic_order": "none"}, "notes_on_the_results": {"notes": ["The plasma frequency is 3.70 eV along a, 2.55 along c and 2.54 along b, with a root mean square of 2.98. On their own k-mesh, these sums have 0.30 states per eV and atom at the Fermi level.", "The resistivity times λ is 22.0 × 10⁻¹⁶ Ω m² along a, 40.1 along c and 40.3 along b, with a harmonic mean of 31.5.", "The remaining notes are on the crystal's structure and ground state.", "The crystal's relaxation moved far from the starting structure."]}, "run_times": {"this_property": ["r²SCAN single point with band energies, 9 runs (16 atoms, 144 k-points): from 29 s (bands at 320 k-points) to 76 s (bands at 1,777 k-points) on 16 vCPUs, summing to 7.2 min.", "BoltzTraP2, band interpolation and Boltzmann transport, 5 runs (16 atoms, 6 bands): from 3 s (45 irreducible k-points) to 15 s (1,777 irreducible k-points) on 4 vCPUs (Intel Xeon), summing to 32 s.", "Together these used 1.9 vCPU-hours."]}}